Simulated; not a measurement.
{"formula": "Ba5HfN4F2", "space_group": "Amm2", "property": "effective masses", "method": {"name": "r²SCAN without spin–orbit coupling or phonons, as the bare bands' conductivity masses, averaged over each edge's carriers at 300 K", "program": "The DFT code and BoltzTraP2 26.3.1", "known_error": "In our tests against HSE06 with spin–orbit coupling, r²SCAN's mean masses were 8% off for the electrons of 12 semiconductors and 13% off for the holes of nine, which were mostly too light."}, "notes": ["A carrier's mass is the harmonic mean over directions.", "The distance to the next band is the least at one k-point, among the states within 0.1 eV of the edge.", "Coordinates of k are in the reciprocal axes of the conventional cell.", "The remaining notes are on the crystal's structure and ground state.", "The gap in r²SCAN is typically 20 to 30% too narrow, by our tests."], "structure": {"cell": {"a": 7.793, "b": 10.548, "c": 6.421}, "sites": [["Ba", "2a", 0, 0, 0], ["Ba", "8f", 0.2791, 0.1803, 0.4905], ["Hf", "2b", 0.5, 0, 0.0134], ["N", "4c", 0.2825, 0, 0.2024], ["N", "4e", 0.5, 0.1596, 0.8236], ["F", "4d", 0, 0.2124, 0.7636]], "relaxed_in": "r²SCAN", "starting_structure": "a calculated one from the Alexandria database"}, "values": {"electron_mass_mₑ": 0.62, "electron_masses_by_direction_mₑ": {"along b": 0.45, "along a": 0.57, "along c": 1.2}, "electron_density_of_states_mass_mₑ": 0.64, "effective_density_of_conduction_states_at_300_K_per_cm3": 1.3e+19, "conduction_bottom_at": "Γ", "distance_to_the_next_conduction_band_eV": 0.83, "hole_mass_mₑ": 1.4, "hole_masses_by_direction_mₑ": {"along b": 0.88, "along c": 0.98, "along a": 18}, "hole_density_of_states_mass_mₑ": 2.2, "effective_density_of_valence_states_at_300_K_per_cm3": 8.3e+19, "valence_top_at": "zone-boundary point k = (0.5, 0, 0)", "distance_to_the_next_valence_band_eV": 0.02}, "ground_state": {"method": "r²SCAN", "program": "dft", "energy_above_hull_meV_per_atom": 36, "magnetic_order": "none"}, "run_times": {"this_property": ["r²SCAN single point with band energies, 2 runs (12 atoms, 45 k-points): 25 s (bands at 42 k-points) and 29 s (bands at 44 k-points) on 4 vCPUs (AMD EPYC).", "r²SCAN single point with band energies, 4 runs (12 atoms, 45 k-points): from 21 s (bands at 182 k-points) to 45 s (bands at 320 k-points) on 16 vCPUs (AMD EPYC), summing to 2.1 min.", "BoltzTraP2, band interpolation and Boltzmann transport (12 atoms, 4 bands, 497 irreducible k-points): 13 s on 4 vCPUs (AMD EPYC).", "Together these used 38 vCPU-minutes."]}}